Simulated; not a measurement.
{"reaction": "Zr(NMe2)4 + H2O → Zr(NMe2)3(OH) + HNMe2", "what": "Exchange of NMe2 in tetrakis(dimethylamido)zirconium (TDMAZ) with H2O, in the gas", "ligands": {"NMe2": "dimethylamido", "OH": "hydroxo"}, "about": "Each species is calculated as one uncharged molecule in vacuum, in its lowest form found, whatever its form in a real solid, liquid or vapour. Molecules are chosen to fill series, and some have never been made.", "series": ["Exchange of NMe2 in M(NMe2)4 with H2O, in the gas", "Exchange of X in ZrX4 with H2O, in the gas", "Exchange of NMe2 in Zr(NMe2)4 with a co-reactant, in the gas"], "method": {"program": "The DFT code, in Gaussian basis sets, with all electrons and scalar relativity (X2C).", "structures": "Shapes, conformers and spins were searched with the learned potential OrbMol-v2. The lowest few of each spin were then relaxed in PBE0-D3(BJ), which also gave the harmonic vibrations. That used x2c-TZVPPall on C and H, and the energies' basis on other atoms.", "energies": "Single points on those structures, each with a search for lower electronic states, in x2c-TZVPPall (quadruple zeta from K on) with added diffuse functions, and with no counterpoise correction. Open shells are unrestricted, and so is a singlet where that lowers it. Each species has the spin that is lowest in ωB97M-V, which is the main method. ωB97M(2) is a double hybrid.", "CCSD(T)": "On restricted Hartree–Fock orbitals, in x2c-TZVPPall, plus MP2's change on going to x2c-QZVPPall with added diffuse functions. Hf to Hg instead have cc-pwCVTZ-PP and cc-pwCVQZ-PP, with core potentials. The valence is correlated, with any shells just under it, and the rest is frozen. It isn't extrapolated to a complete basis.", "thermal_terms": "An ideal gas at 1 bar, of rigid rotors with PBE0-D3(BJ)'s unscaled harmonic vibrations. The entropy of modes under about 100 cm⁻¹ is damped by Grimme's formula. Only one conformer counts, so entropies and free energies of floppy molecules are rough. All the methods share these terms, and the spin–orbit shift.", "charges_and_bond_orders": "Intrinsic charges and spin populations come from the DFT code's own form of intrinsic atomic orbitals, and bond orders are Wiberg–Mayer indices in similar orbitals.", "spin_orbit_coupling": "Its shift is that of self-consistent two-component PBE0, in a triple-zeta basis with spin–orbit core potentials on heavy atoms. A light degenerate radical has its first-order lowering instead, and a free F, Cl or Br atom has its hydride's shift plus that lowering (an atom's from the DFT code's built-in PBE atom)."}, "check_against_measurements": "This reaction counts as unchecked, as the check had too few cases like it. On 30 measured exchange enthalpies (nearly all the mean, per ligand, of replacing all of a centre's halides, methyls or hydrides with HF or water), ωB97M-V is off by a mean of 5 kJ/mol (11%), and passes the marks that were set beforehand.", "check_of_the_search": "Of 139 random reactions that were searched again, with 2.5 times the effort and other random starts, 0 of 263 species and 2 of 32 saddles came out over 4 kJ/mol lower. The largest fall in a barrier was 41 kJ/mol (13%). The reaction enthalpies moved by a mean of 0.1 kJ/mol (0.04%). That leaves out 1 whose repeat hadn't ended.", "products_less_reactants": {"enthalpy_at_298_K_kJ_per_mol": {"ωB97M-V": -64.1, "PBE0-D3(BJ)": -56.8, "r²SCAN-D4": -61.2, "ωB97M(2)": -61.7, "CCSD(T)": -57.0}, "agreement": "The 5 values agree on its sign. They span 7 kJ/mol, or 11% of ωB97M-V's.", "its_parts_kJ_per_mol": {"ωB97M-V electronic energy": -66.8, "spin–orbit shift": 0.0, "PBE0-D3(BJ) zero-point energy": 5.5, "heating to 298 K": -2.8}, "PBE0-D3(BJ)_entropy_at_298_K_J_per_mol_K": 46, "ωB97M-V_Gibbs_energy_at_1_bar_kJ_per_mol": {"298 K": -78, "500 K": -89, "700 K": -100}, "D3(BJ)_dispersion's_part_of_PBE0's_value_kJ_per_mol": 13.2}, "barrier": {"path": "One step, in the reactant's spin, in which one molecule of the co-reactant binds to the centre, and passes a hydrogen to the leaving ligand's donor atom. No other mechanism was searched, and one may be faster. Any complex of the two reactants isn't calculated here. Where a Lewis acid meets a base such as NH3 or H2O, the barrier from their complex can be higher by 100 kJ/mol or more.", "search": "It's the lowest found in 40 tries with the learned potential OrbMol-v2, refined in PBE0-D3(BJ). Only the potential's own saddle, which lies close by, was followed downhill to both sides.", "check_against_measurements": "This kind of step is unchecked, as the check had no such case. A check on 9 measured activation energies (of β-hydride elimination from alkyls of B, Al and Ga, and of the decay of SiH4, Si2H6 and GeH4) missed its marks, as only 5 gave a saddle in PBE0. With ωB97M-V added for such saddles, 9 of the same cases give one, and ωB97M-V is off by a mean of 10 kJ/mol (6.3%), and most on Si2H6, whose saddle lies under its products. Its changes between like molecules are 83% off, and too few are clear for a verdict.", "notes": ["The saddle lies below the separate reactants, which first bind to each other."], "from_the_separate_reactants_to_the_saddle_without_tunnelling": {"enthalpy_at_298_K_kJ_per_mol": {"ωB97M-V": -29.7, "PBE0-D3(BJ)": -31.8, "r²SCAN-D4": -34.9, "ωB97M(2)": -28.1, "CCSD(T)": -29.3}, "agreement": "The 5 values agree on its sign. They span 7 kJ/mol, or 23% of ωB97M-V's.", "its_parts_kJ_per_mol": {"ωB97M-V electronic energy": -26.8, "spin–orbit shift": 0.0, "PBE0-D3(BJ) zero-point energy": 3.4, "heating to 298 K": -6.3}, "PBE0-D3(BJ)_entropy_at_298_K_J_per_mol_K": -159, "ωB97M-V_Gibbs_energy_at_1_bar_kJ_per_mol": {"298 K": 18, "500 K": 49, "700 K": 80}, "D3(BJ)_dispersion's_part_of_PBE0's_value_kJ_per_mol": -14.7}, "saddle_in_PBE0-D3(BJ)": {"imaginary_wavenumber_cm⁻¹": 294, "breaking": [{"bond": "O–H", "length_Å": 1.083, "order": 0.54}, {"bond": "Zr–N", "length_Å": 2.226, "order": 0.55}], "forming": [{"bond": "N–H", "length_Å": 1.475, "order": 0.29}, {"bond": "Zr–O", "length_Å": 2.382, "order": 0.26}], "moving_hydrogen's_intrinsic_charge_e": 0.34, "centre's_intrinsic_charge_e": 1.43, "atoms_Å": "Zr 0.000 0.000 0.000; C -2.149 1.800 -1.190; N -1.011 0.976 -1.484; C -0.682 0.961 -2.884; H -1.991 2.849 -1.482; H -3.059 1.454 -1.706; H -2.369 1.800 -0.115; H -1.511 0.577 -3.497; H 0.187 0.324 -3.068; H -0.442 1.968 -3.258; C 2.512 -1.364 -1.265; N 1.206 -1.509 -0.675; C 0.816 -2.895 -0.572; H 2.542 -1.772 -2.287; H 2.797 -0.312 -1.314; H 3.281 -1.898 -0.686; H -0.182 -2.993 -0.139; H 1.516 -3.468 0.057; H 0.795 -3.384 -1.557; C 2.424 1.212 1.290; N 1.401 1.471 0.308; C 1.514 2.797 -0.234; H 2.352 0.190 1.676; H 2.362 1.896 2.150; H 3.432 1.322 0.862; H 0.739 2.970 -0.980; H 1.418 3.570 0.545; H 2.491 2.956 -0.715; C -1.001 1.081 2.794; N -0.657 -0.149 2.121; C 0.017 -1.069 3.011; H -1.517 1.767 2.115; H -1.671 0.906 3.648; H -0.116 1.610 3.174; H 0.267 -1.997 2.489; H 0.952 -0.653 3.416; H -0.613 -1.337 3.871; O -1.945 -1.313 0.406; H -1.702 -0.854 1.356; H -2.817 -1.085 0.085"}}, "rates": {"method": "Transition-state theory for this one path, with no tunnelling or recrossing, for a free precursor molecule in 100 Pa of the co-reactant. It's capped where the step or its reverse would outrun the collisions of hard spheres 5 Å across. Where the two bind by over about 90 kJ/mol, most of the precursor can be held as their complex, and reacts more slowly than this. It's the forward rate alone, in the high-pressure limit, so a small molecule at a reactor's pressure can be far slower, and a surface far faster. The rates aren't checked against measurements, and an error of 10 kJ/mol changes one 8-fold at 300 °C. The methods share their entropies, whose error can be tenfold too, and isn't in the spread.", "200 °C": {"log10_of_the_rate_per_s": {"ωB97M-V": 5.0, "PBE0-D3(BJ)": 5.2, "r²SCAN-D4": 5.6, "ωB97M(2)": 4.8, "CCSD(T)": 5.0}, "spread_across_methods_in_powers_of_ten": 0.8, "in_ωB97M-V": {"set_by": "the saddle", "ΔH_kJ_per_mol": -30, "log10_of_the_prefactor_of_exp(−ΔH/RT)_per_s": 1.7}}, "300 °C": {"log10_of_the_rate_per_s": {"ωB97M-V": 4.5, "PBE0-D3(BJ)": 4.7, "r²SCAN-D4": 5.0, "ωB97M(2)": 4.4, "CCSD(T)": 4.5}, "spread_across_methods_in_powers_of_ten": 0.6, "in_ωB97M-V": {"set_by": "the saddle", "ΔH_kJ_per_mol": -30, "log10_of_the_prefactor_of_exp(−ΔH/RT)_per_s": 1.8}}, "400 °C": {"log10_of_the_rate_per_s": {"ωB97M-V": 4.2, "PBE0-D3(BJ)": 4.4, "r²SCAN-D4": 4.6, "ωB97M(2)": 4.1, "CCSD(T)": 4.2}, "spread_across_methods_in_powers_of_ten": 0.5, "in_ωB97M-V": {"set_by": "the saddle", "ΔH_kJ_per_mol": -29, "log10_of_the_prefactor_of_exp(−ΔH/RT)_per_s": 2.0}}}, "species": [{"species": "Zr(NMe2)4", "name": "tetrakis(dimethylamido)zirconium (TDMAZ)", "formula": "C8H24N4Zr", "spin": "singlet", "starts_relaxed": {"by the learned potential": 32, "by DFT, until clearly higher": 2}, "in_PBE0-D3(BJ)": {"bonds_to_the_centre": [{"ligand": "NMe2", "count": 4, "distances_Å": {"Zr–N": 2.047}, "bond_order": 0.94, "relaxed_force_constant_N_per_m": 269, "ligand's_intrinsic_charge_e": -0.34}], "angles_degrees": {"N–Zr–N": [108, 109, 110, 111]}, "centre's_charge_e": {"intrinsic": 1.39, "Bader": 2.39}, "dipole_moment_D": 0.2, "highest_filled_level_eV": -5.68, "orbital_gap_eV": 5.37, "zero_point_energy_kJ_per_mol": 851.0, "entropy_at_298_K_J_per_mol_K": 625, "strongest_harmonic_infrared_bands_[cm⁻¹,km/mol]": [[541, 218], [984, 569], [1287, 212], [2960, 1021], [2992, 412]], "atoms_Å": "Zr 0.000 0.000 0.000; C -2.975 0.766 -0.880; N -1.595 0.504 -1.180; C -1.305 0.581 -2.590; H -3.282 1.771 -1.206; H -3.647 0.049 -1.376; H -3.153 0.695 0.195; H -1.902 -0.133 -3.176; H -0.250 0.349 -2.787; H -1.496 1.584 -3.000; C 2.268 -2.052 -0.642; N 0.865 -1.734 -0.676; C 0.091 -2.760 -1.329; H 2.686 -2.181 -1.652; H 2.837 -1.256 -0.154; H 2.462 -2.985 -0.092; H -0.968 -2.485 -1.364; H 0.164 -3.724 -0.803; H 0.422 -2.931 -2.364; C 2.409 1.508 1.038; N 1.392 1.513 0.017; C 1.496 2.656 -0.850; H 2.286 0.649 1.708; H 2.371 2.412 1.664; H 3.422 1.449 0.613; H 0.708 2.642 -1.607; H 1.401 3.602 -0.295; H 2.463 2.687 -1.374; C -1.067 0.834 2.648; N -0.641 -0.333 1.916; C -0.687 -1.531 2.709; H -0.995 1.735 2.028; H -2.113 0.753 2.982; H -0.451 1.009 3.543; H -0.350 -2.388 2.124; H -0.043 -1.458 3.599; H -1.704 -1.745 3.067"}}, {"species": "H2O", "name": "water", "formula": "H2O", "smiles": "O", "spin": "singlet"}, {"species": "Zr(NMe2)3(OH)", "name": "tris(dimethylamido)(hydroxo)zirconium", "formula": "C6H19N3OZr", "spin": "singlet", "starts_relaxed": {"by the learned potential": 32, "by DFT, until clearly higher": 1}, "in_PBE0-D3(BJ)": {"bonds_to_the_centre": [{"ligand": "NMe2", "count": 3, "distances_Å": {"Zr–N": 2.04}, "bond_order": 0.97, "relaxed_force_constant_N_per_m": 286, "ligand's_intrinsic_charge_e": -0.33}, {"ligand": "OH", "count": 1, "distances_Å": {"Zr–O": 1.956}, "bond_order": 0.91, "relaxed_force_constant_N_per_m": 260, "ligand's_intrinsic_charge_e": -0.45}], "angles_degrees": {"N–Zr–N": [106, 107], "N–Zr–O": [111, 112, 113]}, "centre's_charge_e": {"intrinsic": 1.45, "Bader": 2.46}, "dipole_moment_D": 0.52, "highest_filled_level_eV": -5.89, "orbital_gap_eV": 5.56, "zero_point_energy_kJ_per_mol": 670.1, "entropy_at_298_K_J_per_mol_K": 588, "strongest_harmonic_infrared_bands_[cm⁻¹,km/mol]": [[653, 174], [985, 407], [2964, 708], [2998, 284], [4023, 167]], "atoms_Å": "Zr 0.000 0.000 0.000; C -2.423 -1.543 -0.761; N -0.983 -1.618 -0.762; C -0.493 -2.811 -1.396; H -2.841 -1.557 -1.778; H -2.876 -2.378 -0.206; H -2.768 -0.618 -0.284; H -0.844 -3.717 -0.881; H 0.598 -2.825 -1.390; H -0.827 -2.886 -2.442; C 0.293 1.005 2.779; N -0.201 -0.124 2.029; C -0.812 -1.120 2.867; H 1.069 0.709 3.500; H 0.741 1.753 2.115; H -0.505 1.510 3.343; H -1.181 -1.952 2.264; H -1.659 -0.712 3.439; H -0.099 -1.527 3.599; C 2.438 0.137 -1.749; N 1.983 -0.237 -0.432; C 3.060 -0.662 0.422; H 1.603 0.482 -2.370; H 2.907 -0.708 -2.274; H 3.174 0.953 -1.715; H 2.684 -0.918 1.414; H 3.573 -1.547 0.018; H 3.822 0.123 0.542; O -0.677 1.682 -0.736; H -1.180 2.477 -0.867"}}, {"species": "HNMe2", "name": "dimethylamine", "formula": "C2H7N", "smiles": "CNC", "spin": "singlet"}], "run_times": ["search over shapes, conformers and spins, with the learned potential OrbMol-v2, 4 runs (3 to 37 atoms): 13 to 387 s each on 4 vCPUs (AMD EPYC).", "PBE0-D3(BJ) relaxations and vibrations, in the DFT code, 2 runs (30 to 37 atoms): 176 to 526 s each on 16 vCPUs (AMD EPYC).", "single points in four functionals, with PBE0's charges and bond orders, in the DFT code, 3 runs (30 to 40 atoms): 112 to 213 s each on 16 vCPUs (AMD EPYC).", "PBE0-D3(BJ) relaxations and vibrations, in the DFT code, 2 runs (3 to 10 atoms): 7 to 17 s each on 4 vCPUs (AMD EPYC).", "single points in four functionals, with PBE0's charges and bond orders, in the DFT code, 2 runs (3 to 10 atoms): 13 to 28 s each on 4 vCPUs (AMD EPYC).", "PBE0 single points without and with spin–orbit coupling, in the DFT code, 2 runs (37 to 40 atoms): 14 to 17 s each on 16 vCPUs (AMD EPYC).", "CCSD(T) in a triple-zeta basis, and MP2 in a quadruple-zeta one, in the DFT code, 3 runs (30 to 40 atoms): 58 to 142 s each on one H200.", "PBE0 single points without and with spin–orbit coupling, in the DFT code, 2 runs (3 to 10 atoms): 3 to 4 s each on 4 vCPUs (AMD EPYC).", "CCSD(T) in a triple-zeta basis, and MP2 in a quadruple-zeta one, in the DFT code (3 atoms): 3 s on 4 vCPUs (AMD EPYC).", "PBE0 single points without and with spin–orbit coupling, in the DFT code (30 atoms): 19 s on 8 vCPUs (AMD EPYC).", "CCSD(T) in a triple-zeta basis, and MP2 in a quadruple-zeta one, in the DFT code (10 atoms): 11 s on 8 vCPUs (AMD EPYC).", "search for the saddle point, with the learned potential OrbMol-v2 (40 atoms): 1,904 s on 4 vCPUs (AMD EPYC).", "PBE0-D3(BJ) saddle search and vibrations, in the DFT code (40 atoms): 268 s on 16 vCPUs (AMD EPYC)."]}